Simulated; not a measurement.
{"formula": "BiFeO", "space_group": "P2/c", "property": "plasma frequency and Fermi velocity", "method": {"name": "r²SCAN+rVV10", "program": "The DFT code and BoltzTraP2 26.3.1", "known_error": "In our tests on 28 metals, its plasma frequencies missed the measured ones by 13% in the median and were mostly too high, most of all in the magnets Fe and FeSn, at 1.7 and 2.6 times the measured."}, "notes": ["These are the figures of the magnetic order that is given, and can change much with that order.", "The remaining notes are on the crystal's structure and ground state.", "Without a U, r²SCAN+rVV10 can turn an insulating oxide or halide with moments into a metal.", "r²SCAN+rVV10 can give a metal moments that are too large, or that the real one lacks, and can choose the wrong order.", "r²SCAN puts the magnetic metals Cr, Fe and Co too low in energy beside many of their compounds, so this crystal's energy above the hull may be too high."], "caution": "Some of these results are doubtful; see the notes after them.", "structure": {"cell": {"a": 11.429, "b": 3.154, "c": 6.198, "beta": 98.93}, "sites": [["Bi", "4g", 0.1471, 0.0418, 0.0494], ["Fe", "4g", 0.393, 0.2353, 0.5631], ["O", "4g", 0.4114, 0.2508, 0.8796]], "relaxed_in": "r²SCAN+rVV10", "starting_structure": "a calculated one from the Alexandria database"}, "values": {"plasma_frequency_eV": null, "rms_fermi_velocity_1e5_m_per_s": null, "resistivity_times_mean_free_path_1e-16_ohm_m2": null}, "ground_state": {"method": "r²SCAN+rVV10", "program": "dft", "energy_above_hull_meV_per_atom": 233, "magnetic_order": "antiferromagnetic"}, "notes_on_the_results": {"notes": ["The sums over the Fermi surface are at 300 K, without spin–orbit coupling. The plasma frequency is Drude's, unscreened. All electrons are taken to have one mean free path λ, which isn't calculated. Correlations that make electrons heavier are left out. The figures below failed a check, so they are only a guide, and aren't given as values.", "The plasma frequency is 4.28 eV along c, 3.27 along b and 1.74 normal to the bc plane, with a root mean square of 3.27. The root-mean-square velocity is 3.48 × 10⁵ m/s.", "The resistivity times λ is 15.6 × 10⁻¹⁶ Ω m² at 4° from c, 22.8 along b and 36.3 at 4° from the normal to the bc plane, with a harmonic mean of 22.2.", "These figures aren't settled: between the two densest k-meshes that were used, the lowest, the middle and the highest plasma frequency differ by 0.05, 0.27 and 0.57 eV, and their root mean square by 11%.", "These figures fail our check of the slopes at some points, where the interpolated ones are about 10% too shallow.", "The remaining notes are on the crystal's structure and ground state.", "The crystal's relaxation began in space group R-3m with 6 atoms in the primitive cell, and didn't keep that symmetry.", "Against the structure on which the magnetic orders were first compared, the lowest one's relaxation strains the crystal by up to 6.7% and shifts atoms by up to 0.85 Å."]}, "run_times": {"this_property": ["r²SCAN+rVV10 single point with band energies, 35 runs (24 atoms, 256 k-points, spin-polarised): from 38 s (bands at 57 k-points) to 3.8 min (bands at 452 k-points) on 16 vCPUs, summing to 95 min.", "BoltzTraP2, band interpolation and Boltzmann transport, 5 runs (24 atoms): from 3 s (22 bands, 57 irreducible k-points) to 48 s (24 bands, 2,806 irreducible k-points) on 4 vCPUs (Intel Xeon), summing to 78 s.", "BoltzTraP2, band interpolation and Boltzmann transport (24 atoms, 24 bands, 7,687 irreducible k-points): 2.8 min on 32 vCPUs (Intel Xeon).", "Together these used 27 vCPU-hours."]}}